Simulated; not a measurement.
{"property": "core-level binding energies and their shifts (XPS)", "surface": "bare α-Al₂O₃(1-102)", "species": "AcOH (acetic acid), adsorbed whole. 2 of its O are each bonded to 1 Al of the surface; 1 of its C is bonded to 1 O of the surface.", "structure_from": "r²SCAN+rVV10 in our DFT code relaxed it, after a search with a learned potential. It's the lowest structure found in which the adsorbate stays whole, but the search also met a lower product of a reaction. In that functional it lies at -2.04 eV from the clean slab and the free adsorbate.", "series": ["Core levels after adsorption of AcOH on bare Al₂O₃, changing its form and face", "Core levels after adsorption of AcOH on α-Al₂O₃(1-102), changing how the surface is ended"], "slab": "The slab was cut from the bulk crystal, with 3 layers of five planes, of which the lowest is held. Its back is bare and relaxed. Here its cell has 92 O, 60 Al, 2 C and 4 H in all, on 1.22 nm², which makes 0.82 of the added species per nm².", "definition": "A binding energy is the energy that takes one electron out of that atom's core shell, with the other electrons relaxed and the nuclei held, as in the main line of an X-ray photoelectron spectrum (XPS). It counts from the clean face's vacuum level, with the substrate's own lines held where they are on the clean face, as spectra are aligned in practice. A measured spectrum counts from the sample's Fermi level, and so lies several eV lower, so it's the distances between the lines here, the substrate's included, that compare with one. A shift is this line less the other, so that a positive one is a higher binding energy. Its initial-state part is the change in the depth of the shell's Kohn–Sham level without a hole, and its final-state part is the rest, which is negative where the hole is better screened. Satellites, multiplets and vibrations are left out.", "method": "Plane-wave PAW DFT in VASP 6.6.1, in r²SCAN, HSE06 and PBEsol, all on that one structure, with a cutoff of 450 eV, real-space projectors, Gaussian smearing of 0.05 eV, the Γ point, and the Coulomb kernel cut off across the vacuum. The PAW files are O, Al_GW, C and H. Each energy is the difference of two self-consistent total energies, with and without the hole (ΔSCF). The hole is spherical and has no spin, and the rest of the core is frozen. The runs have no spin. The electron leaves the slab. Our own classical correction turns the thin slab, with a hole in every cell, into a thick solid with one hole. It treats the hole as a charge in a layered dielectric (after Komsa and Pasquarello, Phys. Rev. Lett. 110, 095505, 2013), whose permittivity is the slab's own answer to a field in r²SCAN. With a hole the bands' fillings are held, with few or no empty bands, so VASP's warnings of too few bands and of their order are expected. The energy is minimised until a step gains under 3 meV, or for at most 16 steps (twice, if those still gain over 30), in PBEsol from the ground state's orbitals, and then in each other functional from the last one's. That aims at the state which grows out of the ground state, though where the hole pulls an empty level down, electrons can drift into it. Charges are Bader's, from critic2, and count the hole's own. They're only a rough guide to a shift, since a hole makes its atom's basin swell, and the border between two atoms of one element moves easily. So a species' gain of Bader electrons overstates what the hole draws from the slab, most of all where its atom is bonded to the surface. A bond here is a distance within about 0.4 Å of the sum of two covalent radii.", "scale": "The calculation gives only differences, so each functional is made to match one measured line of each element, which no shift depends on: O 1s at 539.9 eV in H2O gas (as given by Ozaki et al., 2016); C 1s at 290.84 eV in CH4 gas (as given by Wang and Chong, 2025); Al 2p3/2 at 72.7 eV from the Fermi level in aluminium (as given by Preobrajenski et al., 2021), with HSE06 made to match r²SCAN on AlCl3 gas instead. ", "known_errors": "Our lab check was on OH, water and small molecules on oxides, half of them on TiO₂. r²SCAN missed 14 measured shifts between two lines of one element in one sample by 0.30 eV on average, or 11% of their mean size (HSE06 by 0.31 eV and PBEsol by 0.29 eV), and by 1.1 at most, and had the right sign in 14 of the 14 of 0.2 eV or more. It missed 4 distances between lines of unlike elements by 0.34 eV on average, or 0.16% (HSE06 by 0.26 eV and PBEsol by 0.53 eV), and by 0.5 at most. That met our own marks. The scale of Al is set in a metallic crystal, and carries over to other materials less well. On such scales r²SCAN's binding energies of gases were off from measurements by -0.1 to +0.1 eV for Sn, -1.2 to -0.3 eV for Ti, -1.1 to -0.3 eV for Cr, +0.3 to +0.4 eV for Fe and +0.2 to +0.9 eV for Co (at most 0.3%), and no other element was tested. A distance between such a line and another element's has that error too, and shifts between like compounds should be surer. On the molecules by which we chose the PAW files, r²SCAN's shifts differed on average from those of all-electron PySCF, whose whole core relaxes, by 0.03 eV for O (2%; 8 molecules; 0.05 eV in the final-state part alone), 0.05 eV for C (1%; 10 molecules; 0.03 eV in the final-state part alone) and 0.15 eV for Al (6%; 6 molecules; 0.09 eV in the final-state part alone). In tests on a few insulators and semiconductors, a line moved by 0.03 eV on average and 0.16 at most with the holes twice as far apart, at the same coverage (21 holes, in PBEsol); by 0.03 eV on average and 0.10 at most with a thicker slab (9 holes, in PBEsol); by 0.01 eV on average and 0.08 at most with a finer k-mesh (15 holes, in PBEsol); by 0.03 eV on average and 0.13 at most with a cutoff of 600 eV and exact projectors (9 holes, in r²SCAN). Between our thin slabs of one compound, the distance of the substrate's own lines from each other varies by up to about 0.4 eV (0.7 in SrTiO₃). No shift of a surface species from a free molecule was checked against measurements, and such a one also has the error of the face's vacuum level. The lines are for this coverage, and include the field of the species in the other cells. In three PBEsol tests outside metals, a quarter of the coverage moved a line by 0.14 to 0.37 eV, or 14 to 27% of the species' change to the vacuum level. A line also depends on its structure: bonds 0.02 Å shorter moved one molecule's Hf 4f by 0.22 eV.", "substrate": {"about": "Its own lines are of a hole on one atom near the clean slab's middle, which is only 4 Å under its outermost atoms, moved by their initial-state shifts to the mean of that element's atoms there.", "binding_energy_eV": {"Al 2p3/2": {"r²SCAN": 79.17, "HSE06": 79.05, "PBEsol": 78.95}, "O 1s": {"r²SCAN": 536.02, "HSE06": 535.91, "PBEsol": 536.13}}, "standard_deviation_of_those_atoms'_levels_in_r²SCAN_eV": {"Al": 0.0, "O": 0.06}, "electronic_permittivity_in_the_slab's_middle_in_r²SCAN": 3.1, "change_of_the_vacuum_level_from_the_clean_face's_in_r²SCAN_eV": -0.21}, "lines": [{"line": "O 1s", "atom": "O1", "which_is": "O in AcOH, bonded to C, and to Al of the surface", "atoms_like_it_with_itself": 1, "bond_lengths_ang": {"C": [1.29], "surface Al": [1.85]}, "height_over_the_clean_face's_outermost_heavy_atom_ang": 1.3, "binding_energy_eV": {"r²SCAN": 537.07, "HSE06": 536.98, "PBEsol": 537.14}, "shifts": [{"from": "the substrate's own line", "eV": {"r²SCAN": 1.06, "HSE06": 1.07, "PBEsol": 1.01}, "initial-state_part_in_r²SCAN_eV": 0.45, "final-state_part_in_r²SCAN_eV": 0.61}, {"from": "free AcOH's O bonded to C", "eV": {"r²SCAN": -1.12, "HSE06": -1.22, "PBEsol": -1.12}, "initial-state_part_in_r²SCAN_eV": 0.18, "final-state_part_in_r²SCAN_eV": -1.3}], "in_r²SCAN": {"bader_charge_without_and_with_the_hole_e": [-1.38, -0.77], "species'_gain_of_bader_electrons_with_the_hole": 0.25, "correction_for_the_hole's_images_already_included_eV": 2.81}}, {"line": "C 1s", "atom": "C2", "which_is": "C in AcOH, bonded to 2 O and C, and to O of the surface", "atoms_like_it_with_itself": 1, "bond_lengths_ang": {"O": [1.29, 1.55], "C": [1.5], "surface O": [1.51]}, "height_over_the_clean_face's_outermost_heavy_atom_ang": 1.4, "binding_energy_eV": {"r²SCAN": 294.91, "HSE06": 295.13, "PBEsol": 294.8}, "shifts": [{"from": "free AcOH's C bonded to 2 O and C", "eV": {"r²SCAN": -0.35, "HSE06": -0.34, "PBEsol": -0.37}, "initial-state_part_in_r²SCAN_eV": 1.49, "final-state_part_in_r²SCAN_eV": -1.84}], "in_r²SCAN": {"bader_charge_without_and_with_the_hole_e": [1.45, 0.4], "species'_gain_of_bader_electrons_with_the_hole": 0.55, "correction_for_the_hole's_images_already_included_eV": 2.83}}, {"line": "O 1s", "atom": "O3", "which_is": "O in AcOH, bonded to H and C, and to Al of the surface", "atoms_like_it_with_itself": 1, "bond_lengths_ang": {"H": [0.98], "C": [1.55], "surface Al": [1.89]}, "height_over_the_clean_face's_outermost_heavy_atom_ang": 1.4, "binding_energy_eV": {"r²SCAN": 538.58, "HSE06": 538.56, "PBEsol": 538.57}, "shifts": [{"from": "the substrate's own line", "eV": {"r²SCAN": 2.56, "HSE06": 2.66, "PBEsol": 2.44}, "initial-state_part_in_r²SCAN_eV": 2.02, "final-state_part_in_r²SCAN_eV": 0.54}, {"from": "free AcOH's O bonded to H and C", "eV": {"r²SCAN": -1.56, "HSE06": -1.58, "PBEsol": -1.57}, "initial-state_part_in_r²SCAN_eV": 0.13, "final-state_part_in_r²SCAN_eV": -1.69}], "in_r²SCAN": {"bader_charge_without_and_with_the_hole_e": [-1.23, null], "species'_gain_of_bader_electrons_with_the_hole": 0.23, "correction_for_the_hole's_images_already_included_eV": 2.81}}, {"line": "C 1s", "atom": "C4", "which_is": "C in AcOH, bonded to 3 H and C", "atoms_like_it_with_itself": 1, "bond_lengths_ang": {"H": [1.09, 1.09, 1.09], "C": [1.5]}, "height_over_the_clean_face's_outermost_heavy_atom_ang": 2.6, "binding_energy_eV": {"r²SCAN": 290.5, "HSE06": 290.5, "PBEsol": 290.46}, "shifts": [{"from": "free AcOH's C bonded to 3 H and C", "eV": {"r²SCAN": -1.08, "HSE06": -1.11, "PBEsol": -1.1}, "initial-state_part_in_r²SCAN_eV": 0.01, "final-state_part_in_r²SCAN_eV": -1.09}], "in_r²SCAN": {"bader_charge_without_and_with_the_hole_e": [0.0, -1.1], "species'_gain_of_bader_electrons_with_the_hole": 0.18, "correction_for_the_hole's_images_already_included_eV": 3.03}}, {"line": "Al 2p3/2", "atom": "Al5", "which_is": "surface Al bonded to 5 O, and to O of the species", "atoms_like_it_with_itself": 2, "bond_lengths_ang": {"O": [1.8, 1.84, 1.97, 2.06, 2.12], "species O": [1.85]}, "height_over_the_clean_face's_outermost_heavy_atom_ang": -0.1, "binding_energy_eV": {"r²SCAN": 79.16, "HSE06": 79.07, "PBEsol": 78.96}, "shifts": [{"from": "the substrate's own line", "eV": {"r²SCAN": -0.01, "HSE06": 0.02, "PBEsol": 0.01}, "initial-state_part_in_r²SCAN_eV": -0.25, "final-state_part_in_r²SCAN_eV": 0.24}], "in_r²SCAN": {"bader_charge_without_and_with_the_hole_e": [2.52, 2.96], "range_of_the_like_atoms'_initial-state_shifts_from_this_one_eV": [0.0, 0.29], "correction_for_the_hole's_images_already_included_eV": 2.63}}, {"line": "O 1s", "atom": "O6", "which_is": "surface O bonded to 3 Al, and to C of the species", "atoms_like_it_with_itself": 1, "bond_lengths_ang": {"Al": [1.9, 2.0, 2.15], "species C": [1.51]}, "height_over_the_clean_face's_outermost_heavy_atom_ang": 0.2, "binding_energy_eV": {"r²SCAN": 537.33, "HSE06": 537.29, "PBEsol": 537.41}, "shifts": [{"from": "the substrate's own line", "eV": {"r²SCAN": 1.31, "HSE06": 1.38, "PBEsol": 1.29}, "initial-state_part_in_r²SCAN_eV": 1.35, "final-state_part_in_r²SCAN_eV": -0.04}], "in_r²SCAN": {"bader_charge_without_and_with_the_hole_e": [-1.4, -0.83], "correction_for_the_hole's_images_already_included_eV": 2.71}}], "agreement_of_the_functionals": {"shifts_whose_sign_they_agree_on": 7, "shifts_whose_sign_they_disagree_on": 0, "other_shifts_within_0.1_eV_of_zero_in_one_or_more": 1, "their_mean_span": "0.07 eV, or 6% of the shifts' mean size"}, "clean_face's_top_atoms'_binding_energies_in_r²SCAN_eV": ["O bonded to 3 Al, 0.0 Å deep: 535.25", "Al bonded to 5 O, 0.4 Å deep: 79.54", "O bonded to 4 Al, 0.9 Å deep: 536.36", "Al bonded to 6 O, 1.7 Å deep: 79.37", "O bonded to 4 Al, 2.1 Å deep: 536.14"], "structure": {"about": "In Å, with z along the outward normal. The atoms with lines are numbered, and the rest of the species and the slab's nearest atoms follow.", "cell_ang": [[10.798, 0.0, 0.0], [0.674, 11.272, 0.0], [0.0, 0.0, 23.0]], "atoms": ["O1 0.00 0.00 0.00", "C2 1.29 0.11 0.08", "O3 1.67 1.61 0.09", "C4 1.94 -0.52 1.28", "Al5 -1.06 0.44 -1.45", "O6 2.09 -0.28 -1.14", "H 1.46 -0.16 2.18", "H 3.00 -0.27 1.31", "H 1.81 -1.60 1.21", "H 0.83 2.11 0.10", "O -2.00 1.96 -1.29", "O -2.49 -0.70 -1.29", "Al 2.39 1.63 -1.66", "Al 3.03 -1.81 -1.72", "O 0.50 1.28 -2.32", "O -0.25 -1.26 -2.31", "O -1.84 0.41 -3.43", "Al 1.14 -0.33 -3.07", "O -0.04 3.80 -1.29", "O 2.72 0.84 -3.38", "Al -2.04 -1.47 -2.99", "O 1.68 -2.93 -1.29", "O 2.31 -1.77 -3.41", "Al -2.91 1.82 -2.96", "O 4.13 1.57 -1.33", "O 4.62 -0.97 -2.19", "O 2.16 3.34 -2.27", "Al 4.54 0.73 -2.98", "Al 0.36 2.97 -3.02", "O -1.44 3.12 -3.44", "Al -4.20 -0.77 -1.70", "Al -1.78 3.72 -1.70", "Al 1.28 5.00 -1.73", "Al -0.05 -3.02 -1.73"]}, "run_times": ["the ground state of a slab in VASP, in PBEsol and then r²SCAN and then HSE06, with its answer to a field (158 atoms): 1,631 s on 16 vCPUs (Intel Xeon).", "a core hole of a slab in VASP, in PBEsol and then r²SCAN and then HSE06, 6 runs (158 atoms): 731 to 1,017 s each on 16 vCPUs (AMD EPYC, Intel Xeon)."]}